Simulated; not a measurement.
{"film": "hydrogenated amorphous silicon carbonitride (SiCN:H) with 21% H", "guest": "Ir", "method": "Plane-wave PAW DFT in our DFT code, at Γ, in fixed periodic cells with one added atom of the guest. Many starts were proposed by a learned potential, and r²SCAN found every structure here, with a cutoff of 330 eV, coarse grids and a held total spin. Energies are single points at those structures, with a free spin and the program's search for lower electronic states, in r²SCAN, r²SCAN+rVV10 and PBEsol at 570 eV, and in HSE06 and DD-PBE0 at 510 eV. (The cutoffs are smooth, and the program's warnings quote their upper ends, 10% higher.) Another method may prefer another site, spin or path than r²SCAN's. DD-PBE0 is PBE0 with 1/ε∞ of exact exchange, here 0.23. A full shell with a wide gap was tested for a magnetic state only in r²SCAN. There is no spin–orbit coupling, and no thermal or zero-point term. A cell's highest filled and lowest empty Kohn–Sham levels are given where they lie at the guest, shifted for its images, which can put them outside the gap.", "cells": "The film is modelled by 5 periodic cells, with no surface, which were chosen from 12 for a low energy and a wide gap. Each was built from chosen groups, with no dangling bond, by Wooten, Winer and Weaire's bond switching on our own rough springs, at a chosen 2.35 g/cm³, so its chemistry is assumed, and a deposited film has more defects. The learned potential PET-MAD-S 1.6 then relaxed each, with or without a brief anneal, and kept whichever of 60 or more local disturbances lowered it, and r²SCAN+rVV10 relaxed it to zero stress. This record uses 2 of them. Once relaxed, the first has one twofold N.", "check_against_measurements": "We found no measured energy of solution or charge level to check these against. Ten ions' bonds in silica, two silicate glasses and As₂Se₃ were a mean of 3.7% from those in X-ray absorption, and mostly too long, which missed our mark of 3%. The measured ions have compensating charges nearby, which these lack, and six are in a glass of another composition.", "known_errors": "Cells scatter by a median 0.14 eV, and in 10 trials another seed's first search moved the stablest energy by a mean of 0.15 eV (each about 6% of a typical one), and at worst by 0.65 eV. In cells four times as large, 9 energies at charge +1 moved by a mean of 0.02 eV (about 1%), 16 at +2 by 0.10 eV (2%), and 10 at higher charges by 0.25 eV (5%), and at worst by 0.53 eV. About a tenth of charged sites have a potential that is centred away from the guest, and can be further off. VASP's r²SCAN, at the same structures, differed from 21 energies of solution by a mean of 0.04 eV (1.5%). A search twice as hard found a site over 0.1 eV lower for 16 of 81 charges, and ended that much higher for 3. Real films have rarer and deeper sites, and other defects, than a few small cells do, and their density may differ.", "film_alone": {"atoms_in_a_cell": {"Si": 46, "N": 32, "C": 26, "H": 28}, "density_g_per_cm3": 2.51, "r²SCAN_permittivity_at_Γ_as_a_median_of_three_cells": {"static": 7.48, "optical": 4.29}, "gap_at_Γ_eV": {"r²SCAN": 3.16, "r²SCAN+rVV10": 3.14, "PBEsol": 2.68, "HSE06": 3.91, "DD-PBE0": 4.5}, "flaws_summed_over_these_cells": {"N with 2 bonds": 1, "C with 5 bonds": 1, "Si with 5 bonds": 1, "N with 4 bonds": 1}}, "definitions": "An energy of solution is that of moving one atom from its own crystal (fcc Ir, relaxed in each semilocal method on a dense mesh), or from the vacuum, to the lowest site found in a cell. Any electrons go to or from the middle of that method's gap. A real contact sets another Fermi level, and each eV higher adds the charge × 1 eV, so a negative energy needn't mean that the metal dissolves. A charge is the whole cell's, and needn't be the guest's oxidation state. Its images are corrected by Kumagai and Oba's scheme. Charges from −1 to +3 were tried. A learned potential relaxed over 100 starts in a cell, in its voids and its bonds, and at each charge r²SCAN relaxed the lowest few and some others. The guest replaces no atom, so a slow reaction with the film could end lower. A charge has values only if r²SCAN leaves no loose electron, hole or spin in the film in at least half of the cells, though the film's own bonds may take up or give a pair of electrons. A level under 0 or over the gap lies in a band. Two of the film's atoms count as bonded up to 0.33 Å over their covalent radii's sum, unless both are Si, Ge, B or P and they share two or more N, O or C neighbours. A bond is listed as broken or made only if their distance also changes by over 0.5 Å, and a metal's contacts with metals, Si or Ge aren't listed.", "stablest_charge_at_mid-gap": {"r²SCAN": "−1", "r²SCAN+rVV10": "−1", "PBEsol": "+1", "HSE06": "−1", "DD-PBE0": "−1"}, "references'_moments_μB": {"the_free_atom": 3.0}, "mean_charge_levels_over_the_valence_edge_eV": {"r²SCAN": {"+3/+2": -0.21, "+2/+1": -0.17, "+1/−1": 1.29}, "r²SCAN+rVV10": {"+3/+1": -0.19, "+1/−1": 1.32}, "PBEsol": {"+3/+1": -0.29, "+1/−1": 1.4}, "HSE06": {"+3/+2": 0.26, "+2/+1": 0.36, "+1/−1": 1.86}, "DD-PBE0": {"+3/+2": 0.57, "+2/+1": 0.63, "+1/−1": 2.17}}, "methods_agree_on": {"the_stablest_charge": false, "the_sign_from_its_crystal": true, "the_sign_from_the_free_atom": true}, "by_charge": {"+2": {"mean_from_its_crystal_eV": {"r²SCAN": 1.73, "r²SCAN+rVV10": 1.74, "PBEsol": 1.63}, "mean_from_the_free_atom_eV": {"r²SCAN": -5.37, "r²SCAN+rVV10": -5.84, "PBEsol": -6.75, "HSE06": -5.11, "DD-PBE0": -5.13}, "r²SCAN_lowest_sites": {"cell 1": {"charge_correction_in_that_eV": 0.68, "film's_bonds_changed": {"broken": {"Si–N": 2, "Si–C": 3}, "made": {"Si–C": 1, "Si–N": 2, "C–N": 1}}, "neighbours_Å": "N 2.02, C 2.06, H 2.11, Si 2.30, Si 2.41", "guest's_Bader_charge_e": -0.76, "cell's_moment_μB": 1.0, "guest's_Hirshfeld_moment_μB": 0.43, "highest_filled_level": {"over_the_film's_valence_edge_eV": -0.63, "share_on_the_guest": 0.31}, "lowest_empty_level": {"over_the_film's_valence_edge_eV": 0.29, "share_on_the_guest": 0.37}}, "cell 2": {"from_its_crystal_eV": 1.96, "charge_correction_in_that_eV": 0.68, "film's_bonds_changed": {"broken": {"Si–N": 2, "Si–C": 1, "Si–H": 2, "C–H": 1}, "made": {"Si–C": 1, "N–H": 2}}, "neighbours_Å": "H 1.58, Si 2.32, Si 2.36, N 2.39, C 2.42, Si 2.44", "guest's_Bader_charge_e": -0.84, "cell's_moment_μB": 1.0, "guest's_Hirshfeld_moment_μB": 0.2, "lowest_empty_level": {"over_the_film's_valence_edge_eV": -0.29, "share_on_the_guest": 0.19}}}}}, "doubts": ["Some of these results are doubtful; see the notes after them."], "notes_on_the_results": {"doubts": ["No lower charge than the stablest was tried.", "At charge −1 in cell 1, the guest binds to or undoes a flaw of the cell's own (C with 5 bonds, N with 2 bonds), which may hold some of the charge, and may be rarer in a real film.", "At charge −1 in cell 1, a site that was lower only by the film's own settling was passed over.", "At charge −1 in cell 2, the guest binds to or undoes a flaw of the cell's own (N with 4 bonds), which may hold some of the charge, and may be rarer in a real film.", "At charge 0 in cell 1, the guest binds to or undoes a flaw of the cell's own (C with 5 bonds, N with 2 bonds), which may hold some of the charge, and may be rarer in a real film.", "At charge 0 in cell 1, a site that was lower only by the film's own settling was passed over.", "At charge 0 in cell 2, in r²SCAN, r²SCAN+rVV10, PBEsol, HSE06 and DD-PBE0, much of the spin lies in the film, away from the guest.", "At charge 0 in cell 2, the guest binds to or undoes a flaw of the cell's own (N with 4 bonds, Si with 5 bonds), which may hold some of the charge, and may be rarer in a real film.", "At charge +1 in cell 1, the guest binds to or undoes a flaw of the cell's own (C with 5 bonds, N with 2 bonds), which may hold some of the charge, and may be rarer in a real film.", "At charge +1 in cell 2, the guest binds to or undoes a flaw of the cell's own (N with 4 bonds, Si with 5 bonds), which may hold some of the charge, and may be rarer in a real film.", "At charge +2 in cell 1, the guest binds to or undoes a flaw of the cell's own (N with 2 bonds), which may hold some of the charge, and may be rarer in a real film.", "At charge +2 in cell 1, the film ends 0.13 eV lower in r²SCAN once the guest is taken out again, and that gain isn't counted.", "At charge +2 in cell 2, the guest binds to or undoes a flaw of the cell's own (N with 4 bonds, Si with 5 bonds), which may hold some of the charge, and may be rarer in a real film.", "At charge +2 in cell 2, the charge may only just stay at the guest, as it didn't in the search's first look, which can have been at another site.", "At charge +3 in cell 1, the guest binds to or undoes a flaw of the cell's own (C with 5 bonds, N with 2 bonds), which may hold some of the charge, and may be rarer in a real film.", "At charge +3 in cell 2, the guest binds to or undoes a flaw of the cell's own (N with 4 bonds, Si with 5 bonds), which may hold some of the charge, and may be rarer in a real film."]}, "run_times": ["the guest's starting places, by geometry alone, 2 runs: 13 s each on 4 vCPUs (AMD EPYC).", "relaxations with a learned potential, and not DFT, 20 runs (133 atoms): 5 to 37 s each on one shared H100.", "relaxations at each charge, in r²SCAN at the searches' cutoff, in our DFT code, 2 runs (133 atoms): 235 to 244 s each on one H100.", "single points in r²SCAN, then r²SCAN+rVV10, then PBEsol, with the search for lower states, in our DFT code, 12 runs (132 to 133 atoms): 62 to 330 s each on 8 vCPUs (AMD EPYC, AMD EPYC 9755).", "single points in HSE06, then DD-PBE0, with the search for lower states, in our DFT code, 2 runs (132 atoms): 12 s each on one H200.", "relaxations at each charge, in r²SCAN at the searches' cutoff, in our DFT code, 2 runs (133 atoms): 1,304 to 1,540 s each on 4 vCPUs (AMD EPYC 9755).", "relaxations of the film with the guest taken out, in r²SCAN at the searches' cutoff, in our DFT code, 5 runs (132 atoms): 80 to 1,104 s each on 4 vCPUs (AMD EPYC, AMD EPYC 9755).", "single points in r²SCAN, with the search for lower states, in our DFT code, 5 runs (132 atoms): 51 to 341 s each on 8 vCPUs (AMD EPYC 9755).", "single points in HSE06, then DD-PBE0, with the search for lower states, in our DFT code, 10 runs (133 atoms): 23 to 41 s each on one H100.", "the free atom in r²SCAN, in our DFT code (1 atoms): 272 s on 8 vCPUs (AMD EPYC).", "the free atom in r²SCAN+rVV10, in our DFT code (1 atoms): 353 s on 8 vCPUs (AMD EPYC).", "the free atom in PBEsol, in our DFT code (1 atoms): 389 s on 8 vCPUs (AMD EPYC).", "the free atom in HSE06, in our DFT code (1 atoms): 138 s on 8 vCPUs (AMD EPYC).", "the free atom in DD-PBE0, in our DFT code (1 atoms): 111 s on 8 vCPUs (AMD EPYC).", "the guest's own crystal, relaxed in r²SCAN, in our DFT code (1 atoms): 13 s on 8 vCPUs (AMD EPYC).", "the guest's own crystal, relaxed in r²SCAN+rVV10, in our DFT code (1 atoms): 15 s on 8 vCPUs (AMD EPYC).", "the guest's own crystal, relaxed in PBEsol, in our DFT code (1 atoms): 10 s on 8 vCPUs (AMD EPYC)."]}